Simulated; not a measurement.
{"material": "amorphous Ge₃₃Te₆₁Se₆", "nominal_atomic_percent": {"Ge": 33.0, "Se": 6.0, "Te": 61.0}, "how_its_cells_were_made": "A learned potential (a NEP) cooled 6 melts of about 100 atoms (starting temperature 1200 K) at 0.7 to 2.1 K/ps, under 0.3 GPa, and another, PET-MAD, annealed them. VASP, in r²SCAN+rVV10 without spin, then relaxed each glass's atoms and volume at 0 K. The melts were cooled under a load, which was chosen to bring six trial glasses near their measured densities. So fast a quench leaves more disorder than a real glass has, and the composition may really crystallise or unmix.", "cell": "Number 6 of 6. One cell's values scatter about the glass's.", "atoms_in_the_cell": {"Ge": 33, "Se": 6, "Te": 61}, "structure": {"method": "A learned potential's quench, last relaxed in r²SCAN+rVV10 by our DFT code.", "cubic_cell_side_angstrom": 14.946, "positions_angstrom": {"Ge": [[9.32, 14.45, 4.05], [5.06, 3.91, 14.68], [14.78, 2.36, 8.27], [4.28, 2.89, 10.35], [11.85, 0.85, 9.32], [9.31, 9.6, 8.12], [6.48, 11.33, 1.92], [11.76, 3.81, 7.02], [12.6, 0.44, 2.1], [2.82, 14.39, 14.66], [14.74, 1.65, 1.67], [7.26, 5.76, 7.76], [13.38, 8.03, 14.25], [6.28, 0.75, 1.59], [5.86, 4.86, 3.54], [7.67, 2.12, 6.53], [2.61, 11.58, 10.21], [0.4, 14.86, 8.14], [10.41, 5.43, 13.5], [12.5, 2.21, 13.4], [8.57, 3.79, 1.2], [13.54, 9.33, 8.74], [9.07, 12.71, 9.99], [14.65, 4.18, 5.38], [10.38, 12.49, 2.87], [11.78, 10.75, 14.82], [5.72, 9.77, 9.02], [1.77, 8.71, 1.71], [10.63, 7.8, 7.07], [1.65, 9.11, 6.99], [7.96, 9.35, 2.59], [7.94, 13.07, 7.82], [0.43, 14.5, 12.25]], "Se": [[8.05, 3.77, 3.51], [7.0, 5.23, 0.08], [10.75, 11.12, 9.25], [10.64, 3.23, 12.35], [10.75, 4.58, 0.9], [13.33, 2.09, 6.21]], "Te": [[5.26, 13.7, 0.26], [11.71, 9.3, 12.66], [12.93, 12.97, 3.09], [13.19, 13.48, 8.52], [13.23, 4.89, 8.88], [6.68, 1.37, 8.99], [10.18, 14.71, 11.15], [5.08, 7.64, 7.4], [1.97, 3.48, 7.17], [4.13, 7.51, 1.77], [10.16, 10.13, 3.92], [2.59, 7.37, 5.23], [0.13, 10.44, 10.74], [10.73, 1.62, 3.48], [6.92, 8.41, 13.59], [0.43, 7.29, 3.45], [5.55, 14.07, 7.83], [5.11, 1.92, 12.83], [7.83, 11.38, 11.81], [9.06, 6.47, 5.36], [12.35, 8.85, 1.65], [5.0, 11.89, 11.79], [5.06, 9.68, 0.16], [0.72, 7.57, 8.88], [9.61, 12.19, 0.39], [1.31, 14.42, 1.83], [13.82, 1.62, 11.19], [11.12, 6.72, 9.44], [11.9, 5.15, 4.73], [4.2, 8.95, 11.25], [13.08, 5.81, 12.94], [8.02, 8.18, 9.86], [9.4, 3.5, 8.18], [2.25, 4.57, 11.7], [13.46, 12.58, 11.68], [2.09, 14.31, 10.08], [2.3, 12.14, 13.43], [3.69, 6.42, 9.78], [3.21, 5.72, 14.12], [5.63, 4.05, 6.15], [11.69, 0.1, 14.61], [3.33, 11.09, 7.64], [6.05, 4.95, 10.38], [9.84, 14.39, 6.61], [14.44, 10.45, 6.34], [8.29, 1.41, 0.13], [13.99, 12.13, 14.49], [4.43, 2.57, 1.96], [12.88, 7.8, 5.65], [2.25, 11.17, 2.63], [3.38, 1.26, 6.14], [1.05, 8.57, 14.13], [2.38, 1.74, 13.38], [4.67, 10.81, 3.88], [6.73, 14.7, 3.96], [7.5, 10.8, 6.63], [1.05, 3.11, 3.39], [1.36, 14.39, 5.77], [9.02, 8.11, 0.52], [14.28, 3.54, 14.79], [6.76, 7.92, 4.52]]}}, "density": {"method": "The volume that VASP's r²SCAN+rVV10 gave after the learned potential's quench.", "known_error": "It was about 4% under the measured density in 32 chalcogenide glasses and films.", "g_per_cm3": 5.3}, "thermal_conductivity": {"method": "Calculated by the harmonic theory of Allen and Feldman, in r²SCAN+rVV10 without spin, by our plane-wave PAW DFT code. That relaxed the cell's atoms again at its volume, to 0.003 eV/Å, and found its force constants by perturbation theory, at 300 eV and Γ. They were interpolated to 4×4×4 wavevectors. The long-ranged forces of the Born charges are left out in this cell, where the filled and empty levels at that k-point, which may be a defect's, lie within 0.5 eV, and the levels there are smeared by 0.05 eV. A mode's diffusivity sums its couplings to the others by the heat flux, and we gave that sum's delta function a Gaussian's standard deviation of 0.29 meV, which is four spacings of the lower half of the modes. The modes have Bose–Einstein statistics, and the structure is frozen at every temperature. Anharmonicity, the long free paths of sound waves, any electrons' heat and a film's interfaces are left out.", "known_error": "It usually reads low, and it failed its check on changes. For about 35 chalcogenide glasses and films at room temperature, it gave a median of about 0.75 of the measured value, and 0.6 to 1.15 for eight in ten. Most bulk selenides read about 0.7, as did Ge₂Sb₂Te₅, the best-measured film, while one laboratory's films and two Te-rich glasses mostly read high. It followed the changes among bulk Ge–Ga–Se glasses, but among like tellurides it did worse than assuming none. Other temperatures are unchecked, and many such glasses soften or crystallise below 600 K.", "at_300_k_w_per_m_k": 0.137, "along_x_y_and_z_at_300_k_w_per_m_k": [0.148, 0.147, 0.117], "by_temperature_w_per_m_k": {"100 K": 0.13, "150 K": 0.134, "200 K": 0.136, "250 K": 0.137, "300 K": 0.137, "400 K": 0.138, "500 K": 0.138, "600 K": 0.138}}, "notes_on_the_results": {"remarks": ["1 of the 6 melts showed Bragg peaks at first, and ended amorphous only when cooled again, faster."]}, "run_times": ["r²SCAN+rVV10 relaxation, perturbation theory and Allen–Feldman sums in our DFT code (100 atoms): 2,976 s on 16 vCPUs (AMD EPYC)."]}